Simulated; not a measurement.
{"formula": "BaZrO3", "space_group": "Pm-3m", "property": "the elastic constants, and the bulk, shear and Young's moduli", "method": {"name": "small strains, starting from the crystal as relaxed in r²SCAN", "program": "VASP 6.6.1", "run_in": "r²SCAN", "as_run": ["VASP strained the relaxed crystal, in r²SCAN."], "in_general": "The cell is strained slightly along each independent direction, its atoms are relaxed, and the elastic constants are read from the stresses, in the ground state's own method and magnetic order. The moduli are Hill's means for a dense polycrystal at 0 K. They say how a perfect crystal gives at first, and nothing of when it yields or breaks. Our DFT code, VASP or ABINIT gives the forces and stresses, and our own scripts fit the constants to them. Outside our DFT code they also relax the atoms, and they correct VASP's stress for its cutoff."}, "notes": ["VASP strained the relaxed crystal, in r²SCAN."], "values": {"bulk_modulus_in_GPa": 163, "shear_modulus_in_GPa": 100, "Young's_modulus_in_GPa": 250}, "structure": {"cell": {"a": 4.206}, "sites": [["Ba", "1a", 0, 0, 0], ["Zr", "1b", 0.5, 0.5, 0.5], ["O", "3c", 0, 0.5, 0.5]], "relaxed_in": "r²SCAN", "starting_structure": "a measured one from the Crystallography Open Database"}, "notes_on_the_results": {"notes": ["Elastic constants in GPa (atoms relaxed under strains of about 1%): C₁₁ = 319, C₁₂ = 85.5, C₄₄ = 91.0.", "A polycrystal, by Hill's mean: bulk modulus 163 GPa, shear modulus 100 GPa, Young's modulus 250 GPa, Poisson's ratio 0.24."]}, "run_times": {"this_calculation": ["The learned potential PET-OMat, finite-difference Hessian to precondition DFT's relaxation, 2 runs (5 atoms): 1 s each on 4 vCPUs (AMD EPYC).", "VASP, r²SCAN relaxation in a fixed cell for the elastic constants, 2 runs (5 atoms, 256 k-points, 1 step): 57 to 59 s each on 4 vCPUs (AMD EPYC).", "Together these used 7.9 vCPU-minutes."]}}